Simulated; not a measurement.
{"formula": "WBe2", "space_group": "P6_3/mmc", "property": "orbital make-up of the electronic states", "method": {"name": "r²SCAN, with Löwdin's projections of the states", "program": "our DFT code", "known_error": "In our tests on 61 crystals, our DFT code and VASP agreed within 0.05 eV on a centre and 1 point on a share nine times in ten, but another choice of orbitals often changes a share by 10 to 60% of itself, and typically moves a centre by 0.1 eV, or by 0.3 for an early metal's d and 0.7 for a metal's p."}, "notes": ["Our DFT code projects the states on free atoms' orbitals, made orthogonal by Löwdin's method, and our own script averages over energy, so counts and shares are approximate.", "A shell's centre is the mean energy of the middle 80% of its filled states, over all its element's atoms, and its marks are the means around their 10% and 90% points. Its count includes its share of the bonds, so a formally empty shell has one too.", "Energies are from the Fermi level, and states are counted down to −17 eV. A shell may have gaps between its marks, so its centre is a mean and needn't be a level. Weight in a distant band can pull a mark far out, and the centre too.", "Densities of states are of both spins, and are converged to about 5%, except beside narrow peaks and in dips. Those at the Fermi level are averaged over about 0.1 eV, so beside a steep edge they take in its tail.", "These states are calculated without spin–orbit coupling, which would split W 5d."], "caution": "Some of these results are doubtful; see the notes after them.", "values": {"filled_shells": {"W 5d": {"electrons_per_atom": 4.8, "centre_eV": -2.55, "lower_mark_eV": -5.3, "upper_mark_eV": -0.9}}, "states_at_the_fermi_level_per_eV_per_atom": 0.31, "mean_states_per_eV_per_atom_in_ranges_from_the_fermi_level": {"−1.5 to 0 eV": 0.43, "−0.3 to 0 eV": 0.31, "0 to 0.3 eV": 0.14, "0 to 1.5 eV": 0.2}, "shares_at_the_fermi_level_percent": {"W 5d": 55, "the rest": 45}, "states_at_the_fermi_level_per_eV_per_atom_of_its_element": {"W 5d": 0.51}}, "structure": {"cell": {"a": 4.441, "c": 7.302}, "sites": [["W", "4f", "1/3", "2/3", 0.0628], ["Be", "2a", 0, 0, 0], ["Be", "6h", 0.8298, 0.6596, 0.25]], "relaxed_in": "r²SCAN", "starting_structure": "a calculated one from the Materials Project"}, "ground_state": {"method": "r²SCAN", "program": "our DFT code", "energy_above_hull_meV_per_atom": 0, "magnetic_order": "none"}, "notes_on_the_results": {"notes": ["Within 1.5 eV of the Fermi level the density of states, per eV and atom and averaged over about 0.1 eV, is highest (1.00) at −1.45 eV. It stays above half of that from −2.83 to −1.18 eV, which reaches beyond those 1.5 eV. Within 1.5 eV of the Fermi level it is lowest (0.10) at +0.25 eV.", "The rest of the states lies in shells that aren't named, such as most elements' outer s, or in no orbital, as between the atoms. At the Fermi level it is so large that the named shells are a poor description. Most metals' empty p shells aren't projected on, so their neighbours' counts and shares take in part of that weight.", "The remaining notes are on the crystal's structure and ground state.", "An estimate puts this formula's other structure higher. It rests on a stored DFT result in our DFT code's r²SCAN+rVV10, shifted by a fit to the scale of our DFT code's r²SCAN. Only the shift depends on a structure that a learned potential relaxed."]}, "run_times": {"this_property": ["Our DFT code, r²SCAN single point with density of states (12 atoms, 405 k-points, 2,601-point k-mesh for the density of states): 7 s on 16 vCPUs (AMD EPYC)."]}}